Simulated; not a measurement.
{"formula": "Cu2CdSiTeSe3", "space_group": "Cm", "property": "surface energy and band edges", "of": {"face": "(1 1 0)", "terminations": ["half a plane of Te, with Cu at 0.60 Å beneath it as cut", "half a plane of Te, with Cd at 0.74 Å beneath it as cut"]}, "method": {"name": "r²SCAN on a slab, with HSE06 for the band edges that are marked so", "program": "dft", "known_error": "In our tests on ten faces, ionisation energies were on average 0.4 eV off in HSE06 and 0.8 in r²SCAN, and up to 1.1 and 1.7 too low (MgO), and seven faces' affinities 0.3 and 0.4 eV off on average, and up to 0.9 and 1.2; the surface energy is untested."}, "notes": ["The band edges are the crystal's own, and leave out the face's states in the gap, which either side may hold.", "The cut leaves half of one plane on each side, and a face that ends in a whole plane can have very different values.", "The slab's two sides differ, so its energy and stress are their means, and any pair of numbers is in the order of the terminations.", "The slab is bare and stoichiometric. A learned potential (PET-OMat) chose its cut and starting positions, from which r²SCAN relaxed it, with its middle held. A reconstruction may have been missed.", "The values leave out spin–orbit coupling.", "The remaining notes are on the crystal's structure and ground state.", "r²SCAN puts Cu's and Ag's filled d levels too high, so such a compound's gap is typically 0.6 to 1.1 eV too narrow, and can close."], "caution": "Some of these results are doubtful; see the notes after them.", "structure": {"cell": {"a": 8.287, "b": 8.237, "c": 6.878, "beta": 126.03}, "sites": [["Cu", "4b", 0, 0.2373, 0], ["Cd", "2a", 0.4943, 0, 0.4776], ["Si", "2a", 0.9767, 0, 0.4798], ["Te", "2a", 0.3524, 0, 0.7599], ["Se", "2a", 0.8913, 0, 0.7448], ["Se", "4b", 0.3576, 0.2779, 0.2237]], "relaxed_in": "r²SCAN", "starting_structure": "a calculated one from the Open Quantum Materials Database", "slab": {"atoms": 64, "thickness_A": 20.8, "surface_cell": {"a": 5.84, "b": 12.5, "gamma": 89.5}}}, "values": {"mean_surface_energy_J_per_m2": 0.48, "ionisation_energy_eV": [5.4, 4.51], "electron_affinity_eV": [4.71, 3.82], "ionisation_energy_hse06_eV": [5.98, 5.03], "electron_affinity_hse06_eV": [4.6, 3.65], "empty_surface_states_below_conduction_bottom_eV": 0.23, "mean_tensile_surface_stress_averaged_over_directions_N_per_m": 0.5, "outer_atoms_move_out_from_slab_middle_A": [{"Te": 0.11}, {"Te": 0.47}]}, "ground_state": {"method": "r²SCAN", "program": "dft", "energy_above_hull_meV_per_atom": 21, "magnetic_order": "none"}, "notes_on_the_results": {"notes": ["Relaxing forms new Cd–Se bonds of 2.48 Å in place of severed ones.", "It moves Cd atoms by up to 3.8 Å, so the values are of a face that has rearranged, and may no longer end as it was cut.", "The cut breaks 2.7 Cd–Se (2.69 Å), 2.7 Cu–Se (2.43 Å), 2.7 Cu–Te (2.56 Å), 1.4 Cd–Te (2.80 Å) and 1.4 Si–Te (2.52 Å) bonds per nm², for the two new faces together.", "Another cut of this face gives 0.45 J/m², as the mean of its two sides."]}, "run_times": {"this_property": ["The learned potential PET-OMat, first guess at the structure, which DFT may not use (8 atoms): 10 s on 4 vCPUs (Intel Xeon).", "The learned potential PET-OMat, screening and relaxations of candidate slabs, 3 runs (at most 128 atoms): from 78 s (1 face) to 3.2 min (13 faces) on 16 vCPUs, summing to 6.1 min.", "r²SCAN single point, 23 runs: from 24 s (16 atoms, 105 k-points) to 5.0 min (64 atoms, 50 k-points, cell with vacuum) on 16 vCPUs (AMD EPYC), summing to 36 min.", "r²SCAN single point (24 atoms, 9 k-points, cell with vacuum): 37 s on 4 vCPUs (AMD EPYC).", "r²SCAN single point (8 atoms, 175 k-points): 30 s on 4 vCPUs (Intel Xeon 6975P-C).", "r²SCAN single point (24 atoms, 25 k-points, cell with vacuum): 4 s on one H100 GPU.", "r²SCAN relaxation in a fixed cell (24 atoms, 16 k-points, cell with vacuum, 5 steps): 52 s on 16 vCPUs (AMD EPYC).", "r²SCAN relaxation in a fixed cell, 7 runs (cell with vacuum): from 48 s (32 atoms, 16 k-points, 5 steps) to 4.0 min (48 atoms, 8 k-points, 19 steps) on 16 vCPUs (AMD EPYC), summing to 19 min.", "r²SCAN single point with band energies, 4 runs (cell with vacuum): from 1.8 min (32 atoms, 25 k-points, bands at 38 k-points) to 4.2 min (64 atoms, 15 k-points, bands at 22 k-points) on 16 vCPUs (AMD EPYC), summing to 12 min.", "r²SCAN single point with band energies, 2 runs (8 atoms, bands at 1 k-point): 15 s (75 k-points) and 20 s (5×5×5 k-mesh) on 4 vCPUs (AMD EPYC).", "HSE06 single point with band energies (8 atoms, 75 k-points, bands at 3 k-points): 27 s on 16 vCPUs (AMD EPYC).", "HSE06 single point, 4 runs (cell with vacuum): from 71 s (24 atoms, 9 k-points) to 5.0 min (48 atoms, 6 k-points) on 16 vCPUs (AMD EPYC), summing to 15 min.", "Together these used 24 vCPU-hours and 4 s of an H100.", "These runs were for 4 cuts of its faces together."]}}